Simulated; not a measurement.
{"step": "MoH2* → MoH* + H*", "face": "Mo₃Si(110)", "about": "Part of a network of reactions for the thermal atomic layer deposition of Mo3Si on itself. The slab was cut from the crystal at rev-vdW-DF2's lattice (a = 4.891 Å), and is 6.7 Å thick, with its lowest 44% of atoms held and Si outermost. In rev-vdW-DF2 it had the lowest surface energy of 15 endings of 5 low-index faces that aren't polar, each in its smallest cell, at chemical potentials midway between those of the film's equilibria with its two neighbouring solids. In rev-vdW-DF2's tests of this slab with Cl, CO and an adatom, a finer k-mesh than the energies' moved an energy of adsorption by up to 0.008 eV (0.5%), a wider cell (where the site was the same) by 0.005 eV (0.3%), and more held layers by 0.05 eV (3.1%), where the percentages are of those energies' mean size.", "method": "Plane-wave PAW DFT in our DFT code. rev-vdW-DF2 made the structures and vibrations, from starts that learned potentials proposed, and r²SCAN+rVV10, optB88-vdW and RPBE are single points on those structures. optB88-vdW is close kin to rev-vdW-DF2, so their agreement shows little, and RPBE has no dispersion, so it binds large fragments too weakly. A star marks what is adsorbed. Each fragment is alone in its cell on a clean face, where a film that grows is crowded and rough. Energies are electronic, with no zero-point energy unless they say so. The slab is Mo48Si24, with its lowest 32 atoms held, in a cell of 1.35 nm² by 22.5 Å, with a dipole correction. Its k-mesh is 2×2 shifted for structures and 3×3 shifted for energies, which are extrapolated from a Gaussian smearing of 0.2 eV. Each energy had a search for lower electronic states. rev-vdW-DF2's also tested for a magnet, and the other methods have spin only where it found one. Wavenumbers are with the slab held still, so by the reduced mass the stretch of a bond to one of its atoms is too low, by up to about half where that atom is much the lighter. Reactants and products are each at their lowest found, and apart, from runs that aren't among those timed here. Atoms count as bonded within 1.22 times the sum of their covalent radii plus 0.1 Å, and hollows of different stacking aren't told apart.", "search": "The learned potential PET-MAD began 18 scans and 40 guesses with the bonds half made, and refined the lowest, which it also tried at 24 other places. Another learned potential climbed from 32 copies of the lowest tops. DFT tried 3 of the lowest paths, and a lower one may exist. Moves between sites and conformers are taken to be faster than the step. One calculator jumped between all these structures, which is the likely cause of any warning on its trajectory's energy.", "known_errors": ["Against 15 barriers of small molecules on Ru, Rh, Ir and NiAl, derived from measurements (three are those of functionals that match molecular beams, one of them RPBE), the mean absolute error was 0.41 eV (46% of the mean size) in rev-vdW-DF2, 0.50 (55%) in r²SCAN+rVV10, 0.35 (39%) in optB88-vdW and 0.16 (18%) in RPBE. On average rev-vdW-DF2 put the 7 from the gas 0.56 eV (77%) too low, the 5 splittings on the surface 0.29 eV (31%) too low and the 3 recombinations 0.28 eV (22%) too high. In rev-vdW-DF2, 29 differences between them of over 0.2 eV (0.87 on average) were 58% off, and 86% had the right sign. So rev-vdW-DF2 missed our pass mark (0.2 eV and 25%, with differences under 50% off and 85% right in sign). RPBE met it. Trends between faces are barely tested. No measured case had a halogen, a precursor or a large ligand, or was on Mo or a silicide.", "In all 26 whole reactions that were checked against tabulated enthalpies (of metal halides, carbonyls and RuO₄), all four methods put the way from the gaseous precursor to the film too far uphill, by a mean 1.6 to 1.9 eV a molecule (47% to 57% of the mean size). Their spread doesn't show this error, and how it's shared among the steps is unknown.", "A random 162 steps were searched again on PET-MAD alone, about three times as hard and from another seed. In rev-vdW-DF2 its top was over 0.1 eV lower (about 14% of a typical barrier) in 24, and that much higher in 11. Only 10 of the lower ones were converged saddles that lead to the products, and those were at most 0.5 eV lower.", "As a test of the program alone, VASP made r²SCAN+rVV10 single points on the same structures for 1099 steps of smaller fragments without spin. Its barriers differed from our DFT code's by a mean 0.004 eV (0.6% of their mean size), and by at most 0.03."], "outcome": "The top is a saddle that was converged on DFT's forces, with a negative curvature along its mode. DFT relaxations from its two sides gave the structures before and after it. Those could stop at 0.05 eV/Å, so either may be a shelf and no true minimum.", "top_above_the_reactants_eV": {"rev-vdW-DF2": 0.16, "r²SCAN+rVV10": 0.23, "optB88-vdW": 0.15, "RPBE": 0.23, "range": "0.08 eV, 42% of their mean size (0.08 eV without RPBE)"}, "reaction_energy_eV": {"rev-vdW-DF2": 0.16, "r²SCAN+rVV10": 0.16, "optB88-vdW": 0.21, "RPBE": 0.24, "range": "0.08 eV, 42% of their mean size (0.05 eV without RPBE)", "signs": "agree"}, "rates": {"about": "By transition-state theory, at kT/h over the highest in free energy of the top and the two sides, with no tunnelling, diffusion or count of equivalent paths. Where two fragments meet, a constant is per site, and is to be multiplied by both coverages. The adsorbate's atoms vibrate harmonically on a rigid slab, with imaginary modes and those under 50 cm⁻¹ raised to that, which understates the entropy of what is loosely bound.", "°C": [200, 300, 400], "forward": {"rev-vdW-DF2_zero_point_change_to_the_top_eV": -0.04, "rev-vdW-DF2_prefactor_over_the_top_at_300_°C_per_s": "8.6e+12", "log10_rate_constant_per_s": {"rev-vdW-DF2": [10.9, 11.3, 11.6], "r²SCAN+rVV10": [10.8, 11.2, 11.5], "optB88-vdW": [10.3, 10.8, 11.2], "RPBE": [10.1, 10.6, 11.0], "range": [0.8, 0.7, 0.6], "range_without_RPBE": [0.6, 0.5, 0.4]}}, "backward": "In every method its free energy only falls, so it's at the theory's ceiling of kT/h, about 1e13 per s."}, "in_rev-vdW-DF2": {"apart": {"MoH2*": "Mo to 3 Mo and 2 Si; H to 1 Si; H to 1 Mo", "MoH*": "Mo to 3 Mo and 2 Si; H to 1 Mo", "H*": "H to 3 Mo"}, "along_the_path": {"before": {"eV_against_the_top_on_the_structures_mesh": -0.1, "parting_Mo1–H2_Å": 1.92, "bonded": "Mo to 4 Mo and 2 Si; H to 1 Mo (×2)"}, "top": {"eV_against_the_top_on_the_structures_mesh": 0.0, "parting_Mo1–H2_Å": 2.58, "bonded": "Mo to 4 Mo and 2 Si; H to 1 Mo (×2)"}, "after": {"eV_against_the_top_on_the_structures_mesh": -0.07, "parting_Mo1–H2_Å": 3.46, "bonded": "Mo to 3 Mo and 2 Si; H to 1 Mo (×2)"}}, "at_the_top": {"bonds_to_the_slab_Å": {"Mo1–Si(s)": [2.46, 2.5], "Mo1–Mo(s)": [2.52, 2.52, 3.1, 3.41], "H2–Mo(s)": [1.81], "H3–Mo(s)": [1.87]}, "own_bonds_Å": {"Mo1–H3": 1.9}, "bader_charge_e": -0.37, "bader_charges_e": {"Mo1": 0.37, "H2": -0.36, "H3": -0.38}, "work_function_eV": {"clean": 4.7, "with_it": 4.66}, "d_band_centre_of_the_bonded_atoms_when_clean_eV": -0.34, "largest_move_of_a_slab_atom_Å": 0.23, "wavenumbers_cm-1": "333i 114 171 215 469 538 1079 1391 1461", "structure_Å": "Mo1 0.00 0.00 0.86; H2 0.02 -2.56 1.22; H3 0.35 1.78 1.40; Mo(s) 0.21 -0.54 -1.59; Mo(s) -1.80 0.89 -1.51; Mo(s) 0.56 2.10 -0.43; Mo(s) -0.14 -3.13 -0.49; Si(s) 2.34 0.17 0.11; Si(s) -1.96 -1.34 0.07"}}, "notes": ["In optB88-vdW the top lies below the reactants or the products, so the barrier is only the rise to the higher of those."], "run_times": ["a search for a fragment's poses with the learned potential PET-MAD (75 atoms): 147 s on 16 vCPUs (AMD EPYC).", "a search for a step's saddles with the learned potential PET-MAD (75 atoms): 490 s on 16 vCPUs (AMD EPYC).", "rev-vdW-DF2 search for a saddle and its ends in our DFT code, with the learned potential PET-MAD choosing the steps (75 atoms): 810 s on 16 vCPUs (AMD EPYC).", "rev-vdW-DF2 relaxation of a slab in our DFT code (72 atoms): 31 s on 16 vCPUs (AMD EPYC).", "rev-vdW-DF2 single point on a slab in our DFT code, with a search for lower electronic states, 3 runs (72 to 75 atoms): 19 to 373 s each on 16 vCPUs (AMD EPYC, Intel Xeon).", "r²SCAN+rVV10 single point on a slab in our DFT code, with a search for lower electronic states, 2 runs (72 to 75 atoms): 95 to 129 s each on 16 vCPUs (AMD EPYC).", "optB88-vdW single point on a slab in our DFT code, with a search for lower electronic states, 2 runs (72 to 75 atoms): 30 to 188 s each on 16 vCPUs (AMD EPYC, Intel Xeon).", "RPBE single point on a slab in our DFT code, with a search for lower electronic states, 2 runs (72 to 75 atoms): 39 to 49 s each on 16 vCPUs (AMD EPYC, Intel Xeon).", "searches for saddles and their ends with a learned potential, and not DFT (75 atoms): 18 s on one shared H100.", "rev-vdW-DF2 force constants of an adsorbate by finite differences in our DFT code (75 atoms): 334 s on 16 vCPUs (Intel Xeon)."]}